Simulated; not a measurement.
{"formula": "Rb2CuCl4·2H2O", "space_group": "P4_2/mnm", "property": "electric field gradients and quadrupole couplings", "method": {"name": "r²SCAN+U (U = 3 eV on Cu)", "program": "dft", "known_error": "In our tests on 74 crystals, none a known magnet or with a U, 83 quadrupole couplings lay typically 10% from the measured ones, but small ones can be far off, and in four salts with nearly degenerate d orbitals Fe's Mössbauer splittings were mostly 1.6 to 3 times too large."}, "notes": ["The gradients are for atoms at rest. Vzz is the tensor's principal value of largest size. A coupling is the size of eQVzz/h, for the isotope's tabulated quadrupole moment Q (Stone, IAEA, INDC(NDS)-0833, 2021). A site's number counts its element's sites in the structure's order.", "The gradients are those of the magnetic state, whose order, uneven filling of the orbitals or slight distortion can give a site a gradient or an asymmetry that the structure's symmetry forbids. Where it makes a site's atoms differ, the largest is given. An NQR line leaves out the hyperfine field of that order, which would split it.", "Our tests had no ²H. Where water or a CH₃, NH₃ or NH₄ group turns, a measured coupling is an average, and can be far smaller.", "The remaining notes are on the crystal's structure and ground state.", "In our tests on five chlorides and bromides, the gap in r²SCAN with a U was up to 1.5 eV too narrow.", "r²SCAN+U can choose the wrong magnetic order, or give one to a crystal that really has none."], "caution": "The crystal's structure or ground state is in some doubt; see the notes after the results.", "values": {"sites": {"Rb": {"Vzz_1e21_V_per_m2": 0.7, "asymmetry": 0.0, "isotope": "87Rb", "quadrupole_coupling_size_MHz": 2.26, "highest_NQR_line_MHz": 1.13}, "Cu": {"Vzz_1e21_V_per_m2": -15.6, "asymmetry": 0.23, "Vzz_axis": "at right angles to c", "isotope": "63Cu", "quadrupole_coupling_size_MHz": 83.0, "highest_NQR_line_MHz": 41.8}, "O": {"Vzz_1e21_V_per_m2": -16.0, "asymmetry": 0.43, "isotope": "17O", "quadrupole_coupling_size_MHz": 9.91, "highest_NQR_line_MHz": 2.88}, "H": {"Vzz_1e21_V_per_m2": 3.42, "asymmetry": 0.15, "isotope": "2H", "quadrupole_coupling_size_MHz": 0.236, "highest_NQR_line_MHz": 0.186}, "Cl1": {"Vzz_1e21_V_per_m2": 11.5, "asymmetry": 0.17, "isotope": "35Cl", "quadrupole_coupling_size_MHz": 22.7, "highest_NQR_line_MHz": 11.4}, "Cl2": {"Vzz_1e21_V_per_m2": -2.46, "asymmetry": 0.41, "isotope": "35Cl", "quadrupole_coupling_size_MHz": 4.86, "highest_NQR_line_MHz": 2.5}}}, "structure": {"cell": {"a": 7.612, "c": 8.028}, "sites": [["Rb", "4d", 0, 0.5, 0.25], ["Cu", "2a", 0, 0, 0], ["O", "4e", 0, 0, 0.2445], ["H", "8j", 0.0738, 0.0738, 0.3165], ["Cl", "4f", 0.2104, 0.2104, 0], ["Cl", "4g", 0.2828, 0.7172, 0]], "relaxed_in": "r²SCAN+U (U = 3 eV on Cu)", "starting_structure": "a measured one from the Crystallography Open Database"}, "ground_state": {"method": "r²SCAN+U", "program": "dft", "energy_above_hull_meV_per_atom": 1, "magnetic_order": "ferromagnetic", "kind_of_order_is_decided_in_this_method": false}, "notes_on_the_results": {"notes": ["By Löwdin's projections, Cu's d orbitals hold 9.29 electrons, and dxy + dx²−y² − (dxz + dyz)/2 − dz² is −0.64, with z along the axis of Vzz. These counts move charge from anions to cations, so they compare only between sites with like neighbours, and to about 0.03 electron. A positive imbalance makes Vzz more positive, but uneven p orbitals, which aren't counted, often outweigh it.", "The remaining notes are on the crystal's structure and ground state.", "The magnetic order is undecided, since the lowest states are too close to rank with confidence.", "The gap depends on the order: in r²SCAN+U and on the same k-points, another state, with opposed spins and no net moment, has a gap that is 0.11 eV wider.", "The electrons with a U may settle in several states, and this is the lowest that a search found in this cell."]}, "run_times": {"this_property": ["r²SCAN+U single point with electric field gradients (26 atoms, 96 k-points, spin-polarised): 24 s on 16 vCPUs (AMD EPYC).", "r²SCAN+U single point (26 atoms, 96 k-points, spin-polarised): 25 s on 16 vCPUs (AMD EPYC).", "Together these used 13 vCPU-minutes."]}}